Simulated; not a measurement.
{"kind": "a ferroelectric domain wall in a random alloy", "material": "Al₀.₆₆₇Ca₀.₁₆₇Hf₀.₁₆₇N", "phase": "wurtzite (P6₃mc), whose non-polar parent has flat hexagonal layers. That phase is assumed, and needn't be the stable one, nor switch in practice", "condition": "on its own relaxed lattice", "wall": "180° wall on (10-10), the zigzag inversion boundary IDB*", "method": "Plane-wave PAW DFT at 0 K, with no applied field and no zero-point energy, in the DFT code, whose builds are named with the runs below. The main method is r²SCAN+rVV10, on whose forces the structures were relaxed. The periodic cell has 216 sites and two walls, and is 26 Å long. It holds one random arrangement (number 1), with the guests spread evenly over the planes, and its lattice is the single domain's, relaxed in the host's shape. The wall's energy is the mean of four walls, from two cells in which the domains have changed places, so that the alloy's local preference for either domain cancels. One wall was then put at four places, 2.9 Å apart, which climbing elastic bands join, with the wall held flat, so that all the rows of atoms in one plane reverse together. A wall that moves row by row meets lower barriers. The learned potential PET-MAD proposed starts and steps. It relaxed 6 shaken copies of each single domain, 11 of each place of the wall and several starting paths for each band, and DFT tried the lowest. A copy of a single domain in which a row had reversed wasn't counted, though in a rich alloy one can be lower. The values in r²SCAN, PBEsol, LDA and HSE06 are single points on the main method's structures, stretched as each one's lattice of the pure host is, which tend to agree better than separate relaxations would. In a rich alloy the pure host's stretch leaves the other methods under stress. The DFT code's energies are on a shifted 2×2×1 k-mesh, at a cutoff of 540 eV (510 in HSE06). Its search for lower electronic states was on for each of those points, which were closed shells, without spin.", "numerical_checks": "One arrangement in a small cell is only a sample. Along one series of AlScN the wall's energy strayed from a smooth trend by up to about 20%. Barriers hold only for the cell that is named, since in AlN eight lone defects' effects on one changed by 100% of their mean size, on average, in a cell of twice the area.", "series": ["The 180° wall on (10-10), the zigzag inversion boundary IDB*, in AlN alloyed with Ca and Hf in the ratio 1:1, in arrangement 1, changing the share of its Al that is replaced", "The 180° wall on (10-10), the zigzag inversion boundary IDB*, in AlN with about 33% of its Al replaced, in arrangement 1, changing the guests"], "lab_check": "No measured barrier or binding energy was found, nor any directly measured wall energy, so those are unchecked. The main method met five of six marks on walls' structure and gap, which were set beforehand. At GaN's (10-10) wall one domain's Ga layers lie 7.5 pm along c from the other's N layers, against a measured 8 ± 1 (7% less), and the wall expands by 4.7 pm, against 0 ± 4, which is the miss (1.7% of the planes' spacing; Labat et al., doi:10.1021/acsnano.5b03857). That plane is lower than (11-20), as is seen. The gap there is unchanged within 0.4%, where luminescence suggests a fall of 0.55% (arXiv:1607.04036). That met its mark only barely, so small changes of a gap shouldn't be trusted. In GaN with 31% Sc, the steps between facing columns are 2% larger for the metals, and 15% smaller for N, than those imaged in a film that its authors modelled at that share (arXiv:2312.08645).", "wall_energy_mJ_per_m2": {"r²SCAN+rVV10": 141, "r²SCAN": 135, "PBEsol": 131, "LDA": 138, "HSE06": 133}, "mean_barrier_of_the_three_steps_in_both_directions_mJ_per_m2": {"r²SCAN+rVV10": 379, "r²SCAN": 378, "PBEsol": 345, "LDA": 358, "HSE06": 373}, "agreement": "The methods agree on the sign of the wall's energy, and span 7% of the largest value. The methods agree on the sign of the mean barrier to one step of the wall, and span 9% of the largest value.", "frame": "The wall lies in the xy plane, with the domain A above it and B below, and a step moves it upwards, so that B grows. From the non-polar parent, A's cations are shifted against its anions towards +x, and B's towards −x, and at a 90° wall both towards +z as well. A row is a line of atoms along x.", "steps": [{"band": 1, "cations_in_the_rows_that_reverse": {"Al": 8, "Ca": 2, "Hf": 2}, "barrier_upwards_and_downwards_eV": {"r²SCAN+rVV10": [2.644, 3.415], "r²SCAN": [2.639, 3.407], "PBEsol": [2.461, 3.167], "LDA": [2.519, 3.23], "HSE06": [2.546, 3.354]}}, {"band": 2, "cations_in_the_rows_that_reverse": {"Al": 8, "Ca": 2, "Hf": 2}, "barrier_upwards_and_downwards_eV": {"r²SCAN+rVV10": [2.174, 1.891], "r²SCAN": [2.199, 1.905], "PBEsol": [2.017, 1.738], "LDA": [2.033, 1.767], "HSE06": [2.177, 1.906]}}, {"band": 3, "cations_in_the_rows_that_reverse": {"Al": 8, "Ca": 2, "Hf": 2}, "barrier_upwards_and_downwards_eV": {"r²SCAN+rVV10": [2.383, 1.807], "r²SCAN": [2.381, 1.799], "PBEsol": [2.122, 1.585], "LDA": [2.185, 1.649], "HSE06": [2.36, 1.757]}}], "in_r²SCAN+rVV10": {"lattice_Å": {"a": 3.314, "c": 5.078}, "shift_between_the_domains_as_a_share_of_the_pure_host's": 0.901, "wall's_area_in_the_cell_Å2": 101.0, "pure_host's_wall_energy_mJ_per_m2": 257, "bonds_and_charges": {"about": "An ion's neighbours are the counter-ions within 1.27 times the mean of its three shortest bonds.", "in_a_single_domain": {"Al": {"ions_by_number_of_neighbours": {"4": 72}, "shortest_mean_longest_bond_Å": [1.774, 1.923, 2.135], "least_and_most_Bader_charge": [2.47, 2.5]}, "N": {"least_and_most_Bader_charge": [-2.5, -1.77]}, "Ca": {"ions_by_number_of_neighbours": {"4": 12, "5": 6}, "shortest_mean_longest_bond_Å": [2.166, 2.314, 2.886], "least_and_most_Bader_charge": [1.42, 1.45]}, "Hf": {"ions_by_number_of_neighbours": {"4": 16, "5": 2}, "shortest_mean_longest_bond_Å": [1.923, 2.069, 2.606], "least_and_most_Bader_charge": [2.27, 2.37]}}, "within_2.9_Å_of_the_walls": {"Al": {"ions_by_number_of_neighbours": {"4": 32}, "shortest_mean_longest_bond_Å": [1.769, 1.917, 2.103], "least_and_most_Bader_charge": [2.47, 2.5]}, "N": {"least_and_most_Bader_charge": [-2.5, -1.77]}, "Ca": {"ions_by_number_of_neighbours": {"4": 5, "5": 3}, "shortest_mean_longest_bond_Å": [2.163, 2.303, 2.601], "least_and_most_Bader_charge": [1.42, 1.46]}, "Hf": {"ions_by_number_of_neighbours": {"4": 7, "5": 1}, "shortest_mean_longest_bond_Å": [1.934, 2.061, 2.573], "least_and_most_Bader_charge": [2.26, 2.34]}}}}, "gap_on_the_k-mesh,_which_misses_Γ,_in_a_single_domain_and_with_the_walls_eV": {"r²SCAN+rVV10": [2.38, 2.37], "HSE06": [3.19, 3.19]}, "structure_in_r²SCAN+rVV10": {"about": "The atoms within 2.9 Å of the plane where the domains were joined, in Å.", "cell": [[10.156, 0.0, 0.0], [0.0, 9.941, 0.0], [-0.131, 1.633, 25.786]], "atoms": ["Al -0.452 6.428 -1.865", "N 3.027 6.881 -1.896", "Al -0.205 -0.145 -2.009", "N 2.347 -0.280 -2.026", "Al -0.373 3.463 -1.976", "N 3.068 3.159 -2.150", "Al 4.829 6.530 -1.865", "N 7.802 6.438 -1.904", "Ca 4.691 -0.109 -1.841", "N 7.920 0.054 -1.856", "Al 4.880 3.264 -1.953", "N 7.863 3.317 -1.999", "Al 2.062 8.127 -1.025", "N -0.032 8.155 -0.907", "Hf 2.122 1.594 -1.330", "N 0.101 1.668 -1.515", "Ca 2.388 4.950 -1.022", "N -0.023 4.924 -0.838", "Hf 7.552 8.205 -0.890", "N 5.549 7.998 -0.848", "Al 7.383 1.732 -1.031", "N 5.528 1.796 -0.966", "Al 7.253 4.836 -1.033", "N 5.311 4.896 -1.034", "Al 0.256 8.187 1.052", "N 2.182 8.158 0.898", "Ca -0.077 1.637 0.832", "N 2.237 1.435 0.643", "Al 0.349 4.983 1.045", "N 2.174 5.121 1.136", "Al 5.416 8.215 1.011", "N 7.337 8.340 1.208", "Al 5.559 1.722 0.890", "N 7.591 1.633 0.955", "Al 5.341 4.827 0.886", "N 7.318 4.793 0.881", "Hf 2.793 9.909 1.790", "N -0.360 9.642 2.069", "Ca 2.712 3.201 1.975", "N -0.264 3.527 2.064", "Al 2.837 6.592 1.859", "N -0.327 6.613 1.932", "Al 7.956 9.980 1.957", "N 4.913 9.949 1.808", "Al 7.997 3.312 1.941", "N 4.978 3.231 1.699", "Hf 7.827 6.467 1.907", "N 4.870 6.583 1.826"]}, "run_times": ["r²SCAN+rVV10 relaxation of the unit cell, with starts or steps proposed by the learned potential PET-MAD, and its Berry phases (4 atoms): 26 s on 8 vCPUs (AMD EPYC).", "r²SCAN+rVV10 relaxations and elastic bands of a clean wall in the DFT code, with starts or steps proposed by the learned potential PET-MAD (36 atoms): 259 s on 8 vCPUs (AMD EPYC).", "r²SCAN+rVV10 single points, with a search for lower electronic states (36 atoms): 39 s on 8 vCPUs (AMD EPYC).", "r²SCAN+rVV10 relaxations of the alloy's two single domains, in the DFT code, with starts or steps proposed by the learned potential PET-MAD (216 atoms): 1,241 s on 16 vCPUs (Intel Xeon).", "r²SCAN+rVV10 relaxations of the alloy with the wall at one place, in the DFT code, with starts or steps proposed by the learned potential PET-MAD, 5 runs (216 atoms): 335 to 1,258 s each on 16 vCPUs (AMD EPYC, Intel Xeon).", "r²SCAN+rVV10 elastic bands of one step of the wall, in the DFT code, with starts or steps proposed by the learned potential PET-MAD, 3 runs (216 atoms): 1,665 to 4,164 s each on 16 vCPUs (AMD EPYC, Intel Xeon).", "r²SCAN+rVV10 single points, with a search for lower electronic states (216 atoms): 2,167 s on 16 vCPUs (AMD EPYC).", "r²SCAN relaxation of the unit cell, with starts or steps proposed by the learned potential PET-MAD, and its Berry phases (4 atoms): 22 s on 8 vCPUs (AMD EPYC).", "r²SCAN single points, with a search for lower electronic states (216 atoms): 2,069 s on 16 vCPUs (AMD EPYC).", "PBEsol relaxation of the unit cell, with starts or steps proposed by the learned potential PET-MAD, and its Berry phases (4 atoms): 20 s on 8 vCPUs (AMD EPYC).", "PBEsol single points, with a search for lower electronic states (216 atoms): 351 s on 16 vCPUs (AMD EPYC).", "LDA relaxation of the unit cell, with starts or steps proposed by the learned potential PET-MAD, and its Berry phases (4 atoms): 17 s on 8 vCPUs (AMD EPYC).", "LDA single points, with a search for lower electronic states (216 atoms): 339 s on 16 vCPUs (AMD EPYC).", "HSE06 relaxation of the unit cell, with starts or steps proposed by the learned potential PET-MAD (4 atoms): 19 s on 8 vCPUs (AMD EPYC).", "HSE06 single points, with a search for lower electronic states (216 atoms): 203 s on one H100."]}